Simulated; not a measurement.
{"formula": "La2Co5B4", "space_group": "C2/m", "property": "relaxed structure and formation energy", "method": {"name": "r²SCAN", "program": "dft", "known_error": "On magnetic metals in our tests, it missed measured formation enthalpies by 0.08 eV per atom and volumes by 2% on average. Its competing phases and elements may have used any of our builds. Put on one zero, their energies agreed within 0.13 meV per atom in nine of ten, but about one magnetic run in fifty ended in another state."}, "notes": ["A learned potential took the relaxation's first steps, and DFT finished it. No distortion of lower symmetry was looked for, except any that an order of spins or orbitals brings, so the crystal may be unstable against one.", "The hull is built from a list of measured and predicted phases of these elements, in the same method. Most of those were relaxed by a learned potential and then loosely by DFT, which in a few left the potential's cell as it was.", "In our tests the cohesive energies of 22 transition metals missed by 0.4 eV per atom on average, and a compound carries its elements' errors in proportion.", "The states at the Fermi level are averaged over about 0.1 eV.", "A label such as Co1 counts that element's sites, in the structure's order.", "The formation energy is relative to double hcp La, ferromagnetic fcc Co (lower in r²SCAN than its usual form) and α-rhombohedral B.", "r²SCAN puts the magnetic metals Cr, Fe and Co too low in energy beside many of their compounds, so one that has been made can seem unstable, most of all where that element is among its competing phases. In our tests, the formation energies of CoSb, Co₂P, Zr₂Co, HfCo₂, FeGe, FeSi and Cr₃Si lay about 0.1 to 0.2 eV per atom above measured ones, but those of Pt's alloys with Cr or Fe (CrPt₃, FePt, FePt₃ and Fe₃Pt) lay about as far below.", "r²SCAN can give a metal moments that are too large, or that the real one lacks, and can choose the wrong order."], "caution": "Some of these results are doubtful; see the notes after them.", "structure": {"cell": {"a": 9.776, "b": 5.188, "c": 6.702, "beta": 125.5}, "sites": [["La", "4i", 0.2801, 0, 0.8558], ["Co", "2a", 0, 0, 0], ["Co", "8j", 0.0772, 0.2505, 0.3789], ["B", "4i", 0.2238, 0, 0.3508], ["B", "4i", 0.4027, 0, 0.3605]], "relaxed_in": "r²SCAN", "before_relaxation": {"source": "a calculated one from the Alexandria database", "space_group": "C2/m", "cell": {"a": 9.792, "b": 5.101, "c": 6.882, "beta": 127.01}, "sites": [["La", "4i", 0.2889, 0, 0.8641], ["Co", "2a", 0, 0, 0], ["Co", "8j", 0.0759, 0.2439, 0.3877], ["B", "4i", 0.2217, 0, 0.3507], ["B", "4i", 0.4001, 0, 0.3585]]}}, "values": {"formation_energy_eV_per_atom": -0.27, "energy_above_hull_meV_per_atom": 127, "cohesive_energy_eV_per_atom": 5.38, "band_gap_eV": 0.0, "states_at_fermi_level_per_eV_per_atom": 0.5, "unenhanced_sommerfeld_coefficient_mJ_per_K2_per_mol_of_atoms": 1.17, "density_g_per_cm3": 7.39, "volume_Å3_per_atom": 12.58, "magnetic_order": "ferromagnetic", "kind_of_order_is_decided_in_this_method": false, "net_moment_μB_per_formula_unit": 4.07, "dimensions_of_bonding": 3, "is_polar": false, "nearest_neighbours_Å": {"B–B": 1.71, "Co–B": 2.02, "La–B": 2.86}, "neighbours": {"La": "6 B at 2.86 to 3.10 Å, 11 Co at 2.91 to 3.39 Å and 3 La (2 at 3.48 and 1 at 3.55 Å) [1 more B at 3.66 Å]", "Co1": "2 B at 2.08 Å (180° apart), 4 Co at 2.55 Å and 6 La (4 at 3.14 and 2 at 3.39 Å)", "Co2": "4 B (1 at 2.02, 2 at 2.09 and 1 at 2.16 Å), 5 Co at 2.55 to 2.79 Å and 4 La at 2.91 to 3.25 Å", "B1": "1 B at 1.71 Å, 5 Co (2 at 2.02, 1 at 2.08 and 2 at 2.16 Å) and 2 La at 2.93 Å", "B2": "2 B at 1.71 and 1.73 Å (120° apart), 4 Co at 2.09 Å and 3 La (1 at 2.86 and 2 at 3.00 Å)"}, "lowest_mixture_of_other_formulas": [{"formula": "LaCo2B2", "space_group": "I4/mmm", "share_of_atoms": 0.909, "formation_energy_eV_per_atom": -0.437, "structure_is_from": "the Materials Project"}, {"formula": "Co", "share_of_atoms": 0.091}], "energy_above_that_mixture_meV_per_atom": 127}, "notes_on_the_results": {"notes": ["Another state ties with parallel spins, which are shown by convention.", "Another structure of this formula, one built by analogy with a form of La₂Rh₅B₄, in space group Fmmm, lies 82 meV per atom below the crystal. That structure has a formation energy of −0.352 eV per atom and 12.0 Å³ per atom, and is listed with 11 atoms in its primitive cell. On its own mesh of k-points, that structure's gap is zero in r²SCAN.", "The relaxed crystal is itself among the listed phases, one built by analogy with a form of La₂Ni₅B₄.", "The magnetic order is undecided, since the lowest states are too close to rank with confidence."]}, "run_times": {"relaxation_and_ground_state": ["The learned potential PET-OMat, first guess at the structure, which DFT may not use (11 atoms): 14 s on 4 vCPUs (AMD EPYC).", "r²SCAN single point, 3 runs: from 19 s (11 atoms, 72 k-points, spin-polarised) to 24 s (22 atoms, 36 k-points, spin-polarised) on 4 vCPUs (Intel Xeon), summing to 62 s.", "r²SCAN single point, 17 runs (spin-polarised): from 6 s (11 atoms, 280 k-points, light settings) to 79 s (22 atoms, 144 k-points, light settings) on 16 vCPUs, summing to 9.0 min.", "r²SCAN relaxation, 4 runs (spin-polarised): from 49 s (11 atoms, 300 k-points, 8 steps) to 67 s (22 atoms, 144 k-points, 11 steps) on 16 vCPUs (Intel Xeon), summing to 4.0 min.", "r²SCAN single point with band energies (11 atoms, 768 k-points, bands at 429 k-points, spin-polarised): 57 s on 16 vCPUs (Intel Xeon).", "Together these used 3.8 vCPU-hours."]}}